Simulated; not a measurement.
{"formula": "CuTi4N2S", "space_group": "P-6m2", "property": "optical response and colour of a metal", "method": {"name": "r²SCAN", "program": "dft", "known_error": "In our tests on 21 metals, its reflectance near 633 nm missed the measured one by 4 percentage points in the median, but by 19 to 28 in copper, TiN and AuAl₂, and in an earlier test by 38 in VN."}, "notes": ["The spectrum is that of independent particles, without local fields or spin–orbit coupling. The free electrons' damping isn't calculated, but taken as 0.1 eV. The transitions between bands are smeared by 0.1 eV, and their lifetimes, which would smooth peaks and dips, are left out.", "A reflectance is a flat surface's at normal incidence, and the colour is that of its mirror reflection in daylight. They and ε are means over polarisations. The film is free-standing and has that mean ε, and the sunlight is AM1.5G. The sphere is far smaller than the wavelength, and a value for a range is a mean over photon energy.", "The lowest plasmon is taken as the first energy at which ε₁ rises through zero with an ε₂ under 2, or under 5 if that zero is sharp. The strongest peak of energy loss can lie far higher. Over 8 eV ε₁ often grazes zero, so the plasmon can be many eV wide, and another zero could have counted. Its energy hasn't been tested against measurement."], "values": {"unscreened_plasma_energy_of_free_electrons_eV": 3.28, "least_unscreened_plasma_energy_over_polarisations_eV": 2.62, "polarisation_of_plasmon_and_onset": "across c", "lowest_plasmon_eV": 16.05, "interband_onset_eV": null, "reflectance_percent": {"450 nm": 51, "550 nm": 54, "633 nm": 54, "650 nm": 54}, "permittivity_at_633_nm": {"ε1": -1.5, "ε2": 18}, "interband_ε2": {"0.5 eV": 52, "0.75 eV": 66, "1 eV": 53, "1.25 eV": 34, "1.5 eV": 21, "2 eV": 18, "3 eV": 12, "5 eV": 8.1}, "plasmonic_quality_−ε1/ε2_at_633_nm": 0.08, "colour_CIELAB": {"L*": 78, "a*": -1, "b*": 2, "C*": 2}, "sunlight_absorbed_by_an_opaque_piece_percent": 41, "daylight_through_a_10_nm_film_percent": 25, "width_of_hyperbolic_range_eV": 0.0, "absorption_of_a_small_sphere_in_water_um2_per_um3": {"400 to 700 nm": 17, "700 to 1350 nm": 5.3}, "mean_interband_ε2_from_800_to_2500_nm": 47}, "structure": {"cell": {"a": 3.075, "c": 11.948}, "sites": [["Cu", "1a", 0, 0, 0], ["Ti", "2g", 0, 0, 0.3573], ["Ti", "2h", "1/3", "2/3", 0.1693], ["N", "2i", "2/3", "1/3", 0.2603], ["S", "1d", "1/3", "2/3", 0.5]], "relaxed_in": "r²SCAN", "starting_structure": "a calculated one from the Open Quantum Materials Database"}, "ground_state": {"method": "r²SCAN", "program": "dft", "energy_above_hull_meV_per_atom": 110, "magnetic_order": "none"}, "notes_on_the_results": {"notes": ["The free electrons' plasma energy is 3.28 eV (3.6 across c and 2.6 along c). The plasmon is given for light polarised across c, where the crystal conducts best. That polarisation's ε₁ first rises through zero at 0.50 eV, but with an ε₂ of 61 that is too damped to count as a plasmon. The lowest zero that is sharp, or has little loss, is the plasmon at 16.05 eV.", "Up to 8 eV, the mean ε₂ of the transitions between bands has local peaks of 67 at 0.8 eV and 9.0 at 4.8 eV. For light polarised across c, the ε₂ of the transitions between bands is already over 1 at 0.3 eV, the lowest energy that is looked at, so no onset is given. A clear window, in which it stays under 1 just above the plasmon, is looked for only where the plasmon lies under 5 eV.", "At 633 nm, by axis, ε is −4.0 + 20i across c and 3.4 + 14i along c. Depending on the polarisation, it reflects 58% across c and 45% along c, a contrast of 13 points.", "Between 0.5 and 5 eV, a small sphere of it in water absorbs with its most prominent peak at 3.56 eV, where its cross-section for each volume is 48 μm² per μm³ and ε is −1.3 + 6.1i for the polarisation that absorbs most. The sphere's plasmon needs ε₁ near −3.5 and a small ε₂.", "From 1.80 eV to 3.36 eV, ε₁ is negative for one polarisation and positive for another, and that is the widest of several such stretches. But to count as hyperbolic it has to be larger in size than ε₂ in both, and no such range is 0.05 eV wide. Within that stretch it comes nearest at 2.92 eV, where ε is −4.1 + 12i across c and 2.9 + 14i along c."]}, "run_times": {"this_property": ["r²SCAN single point with independent-particle optics (8 atoms, 784 k-points, 95 bands, k·p interpolation between the k-points): 96 s on 4 vCPUs (Intel Xeon)."]}}